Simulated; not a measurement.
{"formula": "GaAl3P4", "space_group": "P-43m", "property": "point defect", "of": {"defect": "interstitial H"}, "method": {"name": "DD-RSH-CAM supercell at one k-point, with the atoms relaxed from where r²SCAN left them after a search in PBEsol, and corrected for its size, with r²SCAN's changes of energy in a larger supercell of 96 atoms", "program": "VASP 6.6.1, with our DFT code for the band gap and the permittivities, and pydefect 0.10.1 for the correction", "known_error": "Hydrogen's levels were 0.13 eV from measured ones on average in eight semiconductors; those tests had no larger supercell and no relaxation in the hybrid."}, "notes": ["VASP then relaxed the perfect cell and three of the defect's structures in DD-RSH-CAM, on the same lattice. The perfect cell's atoms moved by up to 0.01 Å, which gained 0.01 eV, and the defect's structures were given the same moves beforehand. The valence-band top is the perfect cell's highest level, moved by r²SCAN's step from its k-point to the true top, and the gap of 2.5 eV is DD-RSH-CAM's by our DFT code. DD-RSH-CAM's share of exact exchange falls from 100% at short range to 13% at long range, which is the inverse of the crystal's electronic permittivity, and is half way between at 0.4 Å.", "Only its likeliest places were calculated, so a lower one may have been missed. Only the nearest neighbours are listed, so longer bonds may be left out.", "The remaining notes are on the crystal's structure and ground state.", "The gap in r²SCAN is typically 20 to 30% too narrow, by our tests."], "values": {"host_band_gap_eV": 2.47, "stable_charges": [1, -1], "transition_levels": [{"charges": "+1/-1", "above_valence_band_eV": 1.5, "below_conduction_band_eV": 0.98}]}, "structure": {"cell": {"a": 5.474}, "sites": [["Ga", "1a", 0, 0, 0], ["Al", "3c", 0, 0.5, 0.5], ["P", "4e", 0.2502, 0.2502, 0.2502]], "relaxed_in": "r²SCAN", "starting_structure": "an ordered model of a disordered alloy, made by putting other elements into a structure from the Materials Project or the Crystallography Open Database and relaxing it with the learned potential PET-OMat"}, "ground_state": {"method": "r²SCAN", "program": "our DFT code", "energy_above_hull_meV_per_atom": 3, "magnetic_order": "none"}, "notes_on_the_results": {"notes": ["Charges from +1 to −1 were calculated, in a supercell of 48 atoms whose images lie 9.5 Å apart. There, at one mean-value k-point, away from Γ, VASP relaxed 13 defect structures with PBEsol, and then, with r²SCAN, the best at each charge that the defect held. A relaxation stops, often at its first step in the second functional, once it is predicted to gain under 4 meV more in the first or 8 meV in the second, and that gain is counted. One that runs out of steps may have up to 50 meV left. The size correction (after Kumagai and Oba) uses a static permittivity of 10.0.", "With r²SCAN, VASP also relaxed the states that are stable or nearly so in a larger supercell, of 96 atoms whose images lie 13.4 Å apart, and corrected them likewise. That changed their energies by −0.02 eV at +1, −0.02 eV at 0 and −0.03 eV at −1. DD-RSH-CAM wasn't run in that cell, and its energies at those charges are given the same changes.", "As the Fermi level rises through the gap, the defect's charge goes from +1 to −1. (+1/−1) lies 1.50 eV above the valence-band top and 0.98 eV below the conduction-band bottom. It takes more than one electron at once (negative U), and there the charge 0 lies 0.55 eV higher.", "Counting from the valence-band top, the study from r²SCAN's energies, in HSE06's gap of 2.3 eV, has (+1/−1) at 1.33 eV. That puts (+1/−1) 0.98 eV below HSE06's conduction-band bottom.", "At a charge of +1, it has 1 P at 1.44 Å. At a charge of −1, it has 3 Al at 1.97 to 2.12 Å.", "The defect's own relaxation in DD-RSH-CAM gained 0.01 eV at +1, 0.01 eV at 0 and 0.01 eV at −1.", "From H₂ gas at 1000 K and 1 bar, whatever else that would form, H⁺ costs 0.78 eV with the Fermi level at the valence-band top."]}, "run_times": {"this_property": ["Our DFT code, r²SCAN DFPT permittivity and Born charges with their ground state (8 atoms, 5×5×5 k-mesh, 5×5×5 k-mesh for the density and further k-points of its own for the field's response): 14 s on 4 vCPUs (AMD EPYC).", "Our DFT code, RPA@r²SCAN dielectric matrix at one q-point with its ground state (8 atoms, 4 k-points, 684 empty bands, 150 eV screening cutoff): 8 s on 16 vCPUs (AMD EPYC).", "Our DFT code, DD-RSH-CAM single point (8 atoms, 54 k-points): 11 s on 16 vCPUs (AMD EPYC).", "Our DFT code, DD-RSH-CAM's screened stand-in single point with band energies (8 atoms, 54 k-points, bands at 1 k-point): 16 s on 16 vCPUs (AMD EPYC).", "Our DFT code, r²SCAN single point (8 atoms, 54 k-points): 3 s on 4 vCPUs (AMD EPYC 9R45).", "Our DFT code, HSE06 single point with band energies (8 atoms, 54 k-points, bands at 1 k-point): 11 s on 16 vCPUs (AMD EPYC).", "Our DFT code, r²SCAN single point with band energies (8 atoms, 108 k-points, bands at 4 k-points): 4 s on 4 vCPUs (AMD EPYC).", "Our DFT code, r²SCAN DFPT Γ-point phonons, permittivity and Born charges with their ground state (8 atoms, 5×5×5 k-mesh, 5×5×5 k-mesh for the density and further k-points of its own for the field's response): 39 s on 4 vCPUs (Intel Xeon 6975P-C).", "pydefect, finite-size charge corrections, 17 runs: 1 to 3 s each on 4 vCPUs (AMD EPYC), summing to 35 s.", "Its runs, timed or not, include those on the perfect crystal, and the semilocal search for the defect's structures."]}}